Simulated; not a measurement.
{"formula": "Hf2ZrN4", "space_group": "Cmcm", "property": "surface energy and band edges", "of": {"face": "(0 1 1)", "termination": "N, with N at 0.83 Å, Hf at 1.37 Å, N at 1.77 Å, Zr at 1.88 Å and Hf at 2.44 Å beneath it as cut"}, "method": {"name": "r²SCAN on a slab, with HSE06 for the band edges that are marked so", "program": "dft", "known_error": "In our tests on ten faces, ionisation energies were on average 0.4 eV off in HSE06 and 0.8 in r²SCAN, and up to 1.1 and 1.7 too low (MgO), and seven faces' affinities 0.3 and 0.4 eV off on average, and up to 0.9 and 1.2; the surface energy is untested."}, "notes": ["The band edges are the crystal's own, and leave out the face's states in the gap.", "The cut isn't flat, but goes round some atoms.", "The cut breaks 13.1 Hf–N (2.14 to 2.26 Å) and 13.1 Zr–N (2.38 to 2.87 Å) bonds per nm², for the two new faces together.", "The slab is bare and stoichiometric. A learned potential (PET-OMat) chose its cut and starting positions, from which r²SCAN relaxed it, with its middle held. A reconstruction may have been missed.", "The values leave out spin–orbit coupling."], "caution": "Some of these results are doubtful; see the notes after them.", "structure": {"cell": {"a": 3.105, "b": 10.362, "c": 10.425}, "sites": [["Hf", "8f", 0, 0.3684, 0.0726], ["Zr", "4c", 0, 0.1151, 0.25], ["N", "4a", 0, 0, 0], ["N", "4c", 0, 0.4726, 0.25], ["N", "8f", 0, 0.27, 0.6205]], "relaxed_in": "r²SCAN", "starting_structure": "a calculated one from the Open Quantum Materials Database", "slab": {"atoms": 70, "thickness_A": 18.4, "surface_cell": {"a": 3.1, "b": 14.7, "gamma": 90.0}}}, "values": {"surface_energy_J_per_m2": 1.93, "ionisation_energy_eV": 5.48, "electron_affinity_eV": 5.23, "ionisation_energy_hse06_eV": 5.91, "electron_affinity_hse06_eV": 5.17, "gap_at_face_eV": 0.09, "filled_surface_states_above_valence_top_eV": 0.16, "tensile_surface_stress_averaged_over_directions_N_per_m": 0.2, "outer_atoms_move_out_from_slab_middle_A": {"N": -1.88}}, "ground_state": {"method": "r²SCAN", "program": "dft", "energy_above_hull_meV_per_atom": 0, "magnetic_order": "none"}, "notes_on_the_results": {"notes": ["Relaxing forms new Zr–N bonds of 2.06 Å in place of severed ones.", "It moves N atoms by up to 2.1 Å, so the values are of a face that has rearranged, and may no longer end as it was cut.", "The surface stress isn't converged with thickness: a thinner slab gives 0.8 N/m.", "The remaining notes are on the crystal's structure and ground state.", "In r²SCAN, a gap as narrow as this crystal's is often half the real one, or less."]}, "run_times": {"this_property": ["The learned potential PET-OMat, first guess at the structure, which DFT may not use (14 atoms): 8 s on 4 vCPUs (AMD EPYC).", "The learned potential PET-OMat, screening and relaxations of candidate slabs, 3 runs (at most 128 atoms): from 2.3 min (1 face) to 5.2 min (14 faces) on 16 vCPUs (AMD EPYC), summing to 9.8 min.", "r²SCAN relaxation in a fixed cell (28 atoms, 24 k-points, cell with vacuum, 7 steps): 27 s on 16 vCPUs (Intel Xeon).", "r²SCAN relaxation in a fixed cell (70 atoms, 12 k-points, cell with vacuum, 7 steps): 5 s on one H100 GPU.", "r²SCAN single point, 3 runs: from 15 s (14 atoms, 225 k-points) to 70 s (28 atoms, 30 k-points, cell with vacuum) on 4 vCPUs (Intel Xeon), summing to 2.2 min.", "r²SCAN single point (70 atoms, 15 k-points, cell with vacuum): 4 s on one H100 GPU.", "r²SCAN relaxation in a fixed cell, 4 runs (cell with vacuum): from 38 s (42 atoms, 16 k-points, 6 steps) to 80 s (112 atoms, 12 k-points, 5 steps) on 16 vCPUs (AMD EPYC), summing to 4.3 min.", "r²SCAN single point, 6 runs (cell with vacuum): from 20 s (42 atoms, 12 k-points) to 57 s (112 atoms, 15 k-points) on 16 vCPUs (AMD EPYC), summing to 3.8 min.", "r²SCAN single point, 2 runs: 23 s (14 atoms, 200 k-points) and 32 s (28 atoms, 12 k-points, cell with vacuum) on 4 vCPUs (AMD EPYC).", "r²SCAN single point with band energies, 3 runs (cell with vacuum): from 92 s (56 atoms, 30 k-points, bands at 23 k-points) to 2.5 min (70 atoms, 20 k-points, bands at 23 k-points) on 16 vCPUs (AMD EPYC), summing to 6.0 min.", "r²SCAN single point with band energies, 2 runs (14 atoms, bands at 1 k-point): 12 s (96 k-points) and 17 s (180 k-points) on 4 vCPUs (AMD EPYC).", "HSE06 single point with band energies, 2 runs (14 atoms, 96 k-points): 30 s (bands at 1 k-point) and 39 s (bands at 6 k-points) on 16 vCPUs (AMD EPYC).", "HSE06 single point, 3 runs (cell with vacuum): from 67 s (28 atoms, 12 k-points) to 4.8 min (70 atoms, 6 k-points) on 16 vCPUs (AMD EPYC), summing to 9.0 min.", "Together these used 9.5 vCPU-hours and 9 s of an H100.", "These runs were for 3 cuts of its faces together."]}}